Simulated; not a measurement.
{"formula": "C16H28N2NiO8", "space_group": "P-1", "property": "Bader charges", "method": {"name": "r²SCAN+rVV10, with Bader's analysis of the density", "program": "our DFT code", "known_error": "In our tests on over 100 crystals, our DFT code's and VASP's mean charges of an element differed by 0.01 e in the median, and by about 0.3 e at most, in perchlorates, where our DFT code's match a calculation with all the electrons."}, "notes": ["Sites are numbered by element in the order of the structure's list, and are given only where an element's atoms differ by 0.05 e or more.", "A Bader charge is not an oxidation state: in a salt it's usually smaller, and in an alloy it also counts how the atoms share the space.", "Our own script averages the atoms' charges, and gives any maximum of the density on a bond between two like atoms of a non-metal or metalloid to those atoms.", "The remaining notes are on the crystal's structure and ground state.", "Without a U, the gap in r²SCAN+rVV10 of a compound with moments on an open d shell can be several times too narrow.", "r²SCAN+rVV10 can choose the wrong magnetic order, or give one to a crystal that really has none."], "caution": "The crystal's structure or ground state is in some doubt; see the notes after the results.", "values": {"mean_charges_e": {"N": -1.07, "H": 0.05, "Ni": 1.25, "C": 0.56, "O": -1.2}, "charges_of_unlike_sites_e": {"H1": 0.03, "H2": 0.03, "H3": 0.07, "H4": 0.05, "H5": 0.06, "H6": 0.09, "H7": 0.08, "H8": 0.01, "H9": 0.07, "H10": 0.06, "H11": 0.07, "H12": 0.03, "H13": 0.06, "H14": 0.05, "C1": 0.48, "C2": 0.26, "C3": 0.29, "C4": 0.52, "C5": 0.3, "C6": 1.73, "C7": 0.44, "C8": 0.44, "O1": -1.14, "O2": -1.12, "O3": -1.25, "O4": -1.28}, "mean_basin_volumes_Å3": {"N": 8.5, "H": 5.8, "Ni": 9.7, "C": 7.0, "O": 14.4}}, "structure": {"cell": {"a": 6.858, "b": 7.375, "c": 9, "alpha": 80.43, "beta": 69.6, "gamma": 87.06}, "sites": [["N", "2i", 0.0576, 0.107, 0.182], ["H", "2i", 0.0302, 0.3911, 0.1099], ["H", "2i", 0.0706, 0.4951, 0.6293], ["H", "2i", 0.1434, 0.7391, 0.1942], ["H", "2i", 0.1472, 0.7653, 0.6269], ["H", "2i", 0.1915, 0.053, 0.363], ["H", "2i", 0.2035, 0.9963, 0.6209], ["H", "2i", 0.2331, 0.332, 0.19], ["H", "2i", 0.2764, 0.7243, 0.3325], ["H", "2i", 0.2707, 0.4285, 0.4599], ["H", "2i", 0.355, 0.0166, 0.1709], ["H", "2i", 0.3805, 0.4328, 0.9015], ["H", "2i", 0.3988, 0.1978, 0.6356], ["H", "2i", 0.4075, 0.43, 0.6649], ["H", "2i", 0.4241, 0.1918, 0.9389], ["Ni", "1a", 0, 0, 0], ["C", "2i", 0.1494, 0.7936, 0.2981], ["C", "2i", 0.1514, 0.867, 0.7012], ["C", "2i", 0.154, 0.2926, 0.1132], ["C", "2i", 0.1669, 0.3804, 0.5819], ["C", "2i", 0.1966, 0.9966, 0.2566], ["C", "2i", 0.3074, 0.8113, 0.7865], ["C", "2i", 0.304, 0.3149, 0.6796], ["C", "2i", 0.3046, 0.2976, 0.9456], ["O", "2i", 0.0407, 0.2419, 0.5693], ["O", "2i", 0.185, 0.2684, 0.848], ["O", "2i", 0.2668, 0.864, 0.9231], ["O", "2i", 0.4637, 0.7249, 0.7189]], "relaxed_in": "r²SCAN+rVV10", "starting_structure": "a measured one from the Crystallography Open Database"}, "ground_state": {"method": "r²SCAN+rVV10", "program": "our DFT code", "energy_above_hull_meV_per_atom": 195, "magnetic_order": "ferromagnetic", "kind_of_order_is_decided_in_this_method": false}, "notes_on_the_results": {"notes": ["The remaining notes are on the crystal's structure and ground state.", "The magnetic order is undecided, since the lowest states are too close to rank with confidence."]}, "run_times": {"this_property": ["Our DFT code, r²SCAN+rVV10 single point with Bader charges (55 atoms, 96 k-points, spin-polarised): 92 s on 16 vCPUs (Intel Xeon)."]}}